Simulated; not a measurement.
{"formula": "Cu2In", "space_group": "P6_3/mmc", "property": "core-level shift in X-ray photoemission", "of": {"line": "Cu 2p", "reference": "copper, in space group 225"}, "method": {"name": "r²SCAN without spin–orbit coupling, with a core electron lifted to the Fermi level on one atom in a supercell of 48 atoms, and the valence electrons relaxed (ΔSCF). Our own script subtracts the reference crystal's result", "program": "VASP 6.6.1", "known_error": "In our tests on 43 lines of metals it missed the measured shifts by 0.3 eV on average, and Pd's and Pt's in intermetallics were about 0.6 too high."}, "notes": ["The sites of Cu are numbered as the structure lists them, and a value without a site is the mean over its atoms.", "A positive shift is a higher binding energy than the reference's. The initial-state part is from the level's depth in the ground state, and the screening part is positive where the hole is screened less well than in the reference. Satellites, vibrations and surfaces are left out.", "The level's depth is from the crystal's own cell, and the screening part from two runs of the supercell with the same settings, with the hole and without. There the hole's atom is a species of its own, and the others may have softer PAW files.", "The reference was calculated at its measured structure.", "The remaining notes are on the crystal's structure and ground state.", "A real form can lie above another if it is made at high pressure or temperature. DFT can also misrank two forms, as r²SCAN puts rutile above anatase, and hcp Co above bcc."], "caution": "The crystal's structure or ground state is in some doubt; see the notes after the results.", "values": {"binding_energy_from_the_fermi_level_eV": 933.48, "binding_energy_shift_eV": 0.78, "initial_state_part_eV": 0.47, "screening_part_eV": 0.31, "binding_energy_from_the_fermi_level_by_site_eV": {"Cu1": 933.25, "Cu2": 933.72}, "binding_energy_shift_by_site_eV": {"Cu1": 0.55, "Cu2": 1.02}, "initial_state_part_by_site_eV": {"Cu1": 0.29, "Cu2": 0.66}, "screening_part_by_site_eV": {"Cu1": 0.26, "Cu2": 0.36}, "counted_from": "the Fermi level", "reference_counted_from": "the Fermi level"}, "structure": {"cell": {"a": 4.405, "c": 5.31}, "sites": [["Cu", "2a", 0, 0, 0], ["Cu", "2c", "1/3", "2/3", 0.25], ["In", "2d", "1/3", "2/3", 0.75]], "relaxed_in": "r²SCAN", "starting_structure": "a calculated one from the Materials Project"}, "ground_state": {"method": "r²SCAN", "program": "our DFT code", "energy_above_hull_meV_per_atom": 104, "magnetic_order": "none"}, "notes_on_the_results": {"notes": ["The remaining notes are on the crystal's structure and ground state.", "Another structure of this formula, one from Alexandria in space group Fd-3m, lies 102 meV per atom below the crystal."]}, "run_times": {"this_property": ["VASP, r²SCAN ground state with its core levels, 2 runs: 18 s (1 atom, 26×26×26 k-mesh) and 56 s (6 atoms, 1,210 k-points) on 16 vCPUs.", "VASP, r²SCAN ΔSCF core-level binding energy from a ground state and a core-hole run, 3 runs: from 3.9 min (27 atoms, 4×4×4 k-mesh) to 12 min (48 atoms, 48 k-points) on 16 vCPUs (AMD EPYC), summing to 25 min.", "Together these used 7.0 vCPU-hours.", "Its runs, timed or not, include those on its reference."]}}